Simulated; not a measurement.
{"formula": "CuZnP2O7", "space_group": "P-1", "property": "electric field gradients and quadrupole couplings", "method": {"name": "r²SCAN+U (U = 3 eV on Cu)", "program": "dft", "known_error": "In our tests on 74 crystals, none a known magnet or with a U, 83 quadrupole couplings lay typically 10% from the measured ones, but small ones can be far off, and in four salts with nearly degenerate d orbitals Fe's Mössbauer splittings were mostly 1.6 to 3 times too large."}, "notes": ["The gradients are for atoms at rest. Vzz is the tensor's principal value of largest size. A coupling is the size of eQVzz/h, for the isotope's tabulated quadrupole moment Q (Stone, IAEA, INDC(NDS)-0833, 2021). A site's number counts its element's sites in the structure's order.", "The gradients are those of the magnetic state, whose order, uneven filling of the orbitals or slight distortion can give a site a gradient or an asymmetry that the structure's symmetry forbids. Where it makes a site's atoms differ, the largest is given. An NQR line leaves out the hyperfine field of that order, which would split it.", "The remaining notes are on the crystal's structure and ground state.", "In our tests on ten oxides and oxychlorides of divalent Cu, the gap in r²SCAN with a U missed measured ones by 0.4 eV on average, and was from 1.0 too narrow to 0.4 too wide.", "r²SCAN+U can choose the wrong magnetic order, or give one to a crystal that really has none."], "caution": "Some of these results are doubtful; see the notes after them.", "structure": {"cell": {"a": 6.286, "b": 6.081, "c": 7.079, "alpha": 76.26, "beta": 69.54, "gamma": 80.81}, "sites": [["Cu", "2i", 0.0937, 0.1605, 0.2774], ["Zn", "2i", 0.2846, 0.4406, 0.6999], ["P", "2i", 0.2102, 0.6574, 0.2651], ["P", "2i", 0.3604, 0.9012, 0.8262], ["O", "2i", 0.0675, 0.4887, 0.2425], ["O", "2i", 0.0502, 0.8453, 0.3583], ["O", "2i", 0.215, 0.7662, 0.7652], ["O", "2i", 0.246, 0.1322, 0.8682], ["O", "2i", 0.3952, 0.1001, 0.3097], ["O", "2i", 0.3699, 0.5428, 0.3861], ["O", "2i", 0.3769, 0.7516, 0.0447]], "relaxed_in": "r²SCAN+U (U = 3 eV on Cu)", "starting_structure": "a calculated one from the Materials Project"}, "values": {"sites": {"Cu": {"Vzz_1e21_V_per_m2": -17.7, "asymmetry": 0.12, "Vzz_axis": "at 85° to its shortest bond (to O)", "isotope": "63Cu", "quadrupole_coupling_size_MHz": 94.2, "highest_NQR_line_MHz": 47.2}, "Zn": {"Vzz_1e21_V_per_m2": 5.87, "asymmetry": 0.45, "isotope": "67Zn", "quadrupole_coupling_size_MHz": 17.3, "highest_NQR_line_MHz": 5.01}, "P1": {"Vzz_1e21_V_per_m2": 4.3, "asymmetry": 0.3}, "P2": {"Vzz_1e21_V_per_m2": 6.89, "asymmetry": 0.27}, "O1": {"Vzz_1e21_V_per_m2": 8.97, "asymmetry": 0.62, "isotope": "17O", "quadrupole_coupling_size_MHz": 5.56, "highest_NQR_line_MHz": 1.57}, "O2": {"Vzz_1e21_V_per_m2": 9.12, "asymmetry": 0.75, "isotope": "17O", "quadrupole_coupling_size_MHz": 5.64, "highest_NQR_line_MHz": 1.55}, "O3": {"Vzz_1e21_V_per_m2": 9.69, "asymmetry": 0.73, "isotope": "17O", "quadrupole_coupling_size_MHz": 6.0, "highest_NQR_line_MHz": 1.66}, "O4": {"Vzz_1e21_V_per_m2": 10.1, "asymmetry": 0.59, "isotope": "17O", "quadrupole_coupling_size_MHz": 6.28, "highest_NQR_line_MHz": 1.78}, "O5": {"Vzz_1e21_V_per_m2": 10.4, "asymmetry": 0.4, "isotope": "17O", "quadrupole_coupling_size_MHz": 6.42, "highest_NQR_line_MHz": 1.87}, "O6": {"Vzz_1e21_V_per_m2": 8.97, "asymmetry": 0.89, "isotope": "17O", "quadrupole_coupling_size_MHz": 5.55, "highest_NQR_line_MHz": 1.5}, "O7": {"Vzz_1e21_V_per_m2": 13.6, "asymmetry": 0.35, "isotope": "17O", "quadrupole_coupling_size_MHz": 8.4, "highest_NQR_line_MHz": 2.46}}}, "ground_state": {"method": "r²SCAN+U", "program": "dft", "energy_above_hull_meV_per_atom": 10, "magnetic_order": "antiferromagnetic"}, "notes_on_the_results": {"notes": ["By Löwdin's projections, Cu's d orbitals hold 9.21 electrons, and dxy + dx²−y² − (dxz + dyz)/2 − dz² is −0.72, with z along the axis of Vzz. These counts move charge from anions to cations, so they compare only between sites with like neighbours, and to about 0.03 electron. A positive imbalance makes Vzz more positive, but uneven p orbitals, which aren't counted, often outweigh it.", "Where the asymmetry is near 1, Vzz's sign and axis say little.", "The remaining notes are on the crystal's structure and ground state.", "The crystal's relaxation moved far from the starting structure.", "The crystal lies 10 meV per atom above another structure of this formula, one from the Materials Project in space group P-1 too but with its atoms arranged differently.", "The electrons with a U may settle in several states, and this is the lowest that a search found in this cell."]}, "run_times": {"this_property": ["r²SCAN+U single point with electric field gradients (44 atoms, 84 k-points, spin-polarised): 77 s on 16 vCPUs (AMD EPYC).", "r²SCAN+U single point (44 atoms, 84 k-points, spin-polarised): 90 s on 16 vCPUs (AMD EPYC).", "Together these used 45 vCPU-minutes."]}}